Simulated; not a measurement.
{"formula": "YbNi2F8", "space_group": "C2", "property": "relaxed structure and formation energy", "method": {"name": "r²SCAN+U (U = 2.4 eV on Ni)", "program": "our DFT code", "known_error": "On oxides and halides with a U in our tests, it missed measured formation enthalpies by 0.03 eV per atom and volumes by 1% on average."}, "notes": ["The values with spin–orbit coupling rest on a further run, with no atom moved and the spins started along c. All the others leave it out. In our tests on six compounds, our DFT code and VASP differed by 0.01 eV per atom on average in the coupling's effect on the formation energy.", "The hull is built from a list of measured and predicted phases of these elements, in the same method. Most of those were relaxed by a learned potential and then loosely by DFT, which in a few left the potential's cell as it was.", "The energies of the metals with a U, and of O₂, F₂ and Cl₂, each have a shift that is fitted to measured formation enthalpies.", "In our tests on fluorides of Cr and Co, the method favoured the metal's higher valence by about 0.2 eV per metal atom, which bears on the energy above the hull.", "A label such as Ni1 counts that element's sites, in the structure's order.", "The formation energy is relative to fcc Yb, Ni's fitted energy and F₂'s fitted energy.", "Our list of phases has no other structure of this formula, so none was compared.", "r²SCAN binds trivalent Yb too weakly, by about 0.6 eV for each Yb atom beyond its usual error, and divalent YbCl₂ by 0.4, in our tests against measurement. It also puts Yb's filled 4f levels too high, which narrows the gap of a compound of divalent Yb or closes it.", "Its gap is called direct or indirect in the zone of the magnetic cell, which is twice as large as the crystal's primitive cell and folds its bands.", "Its two gaps alone don't show whether spin–orbit coupling has inverted the bands.", "Beside the open 4f shell of trivalent Ce, Eu or Yb, the gap in r²SCAN+U usually opens at the 4f levels, and was 4 to 8 times too narrow in our tests on five oxides.", "With spin–orbit coupling a gap in r²SCAN+U is usually too narrow, unless the bands are inverted, so it needn't be nearer the real one than the gap without.", "r²SCAN+U can choose the wrong magnetic order, or give one to a crystal that really has none."], "caution": "Some of these results are doubtful; see the notes after them.", "values": {"formation_energy_eV_per_atom": -2.716, "energy_above_hull_meV_per_atom": 91, "band_gap_eV": 0.55, "gap_is_direct": false, "least_direct_gap_eV": 0.57, "density_g_per_cm3": 5.73, "volume_Å3_per_atom": 11.66, "magnetic_order": "antiferromagnetic", "kind_of_order_is_decided_in_this_method": true, "net_moment_μB_per_formula_unit": 0.0, "formation_energy_with_spin_orbit_eV_per_atom": -2.727, "band_gap_with_spin_orbit_eV": 0.23, "dimensions_of_bonding": 3, "is_polar": true, "nearest_neighbours_Å": {"Ni–F": 1.81, "Yb–F": 2.09}, "neighbours": {"Yb": "8 F at 2.09 to 2.52 Å", "Ni1": "6 F (2 at 1.81, 2 at 1.84 and 2 at 2.08 Å) [NiF₆ octahedron, uneven bonds, angles 80 to 98°]", "Ni2": "6 F (2 at 1.95, 2 at 2.01 and 2 at 2.09 Å) [NiF₆ octahedron, angles 79 to 98°]", "F1": "2 Ni at 1.84 and 2.09 Å (127° apart) and 1 Yb at 2.52 Å", "F2 and F4": "1 Ni at 1.81 to 1.95 Å and 1 Yb at 2.09 to 2.20 Å", "F3": "2 Ni at 2.01 and 2.08 Å and 1 Yb at 2.28 Å"}, "shortest_distances_of_other_pairs_Å": {"Yb–Ni": 3.33, "Ni–Ni": 3.52}, "lowest_mixture_of_other_formulas": [{"formula": "NiF3", "space_group": "R-3", "share_of_atoms": 0.364, "formation_energy_eV_per_atom": -1.849, "structure_is_from": "the Materials Project"}, {"formula": "YbF3", "space_group": "Pnma", "share_of_atoms": 0.364, "formation_energy_eV_per_atom": -4.139, "structure_is_from": "the Materials Project"}, {"formula": "NiF2", "space_group": "P4_2/mnm", "share_of_atoms": 0.273, "formation_energy_eV_per_atom": -2.309, "structure_is_from": "the Materials Project"}], "energy_above_that_mixture_meV_per_atom": 91}, "structure": {"cell": {"a": 6.76, "b": 10.831, "c": 4.674, "beta": 131.45}, "sites": [["Yb", "2a", 0, 0, 0], ["Ni", "2b", 0, 0.3008, 0.5], ["Ni", "2b", 0, 0.7115, 0.5], ["F", "4c", 0.1631, 0.1852, 0.4285], ["F", "4c", 0.1689, 0.4159, 0.4471], ["F", "4c", 0.1709, 0.8332, 0.9288], ["F", "4c", 0.1897, 0.5903, 0.9119]], "relaxed_in": "r²SCAN+U (U = 2.4 eV on Ni)", "before_relaxation": {"source": "a calculated one from the Alexandria database", "space_group": "C2", "cell": {"a": 6.903, "b": 11.088, "c": 4.739, "beta": 131.68}, "sites": [["Yb", "2a", 0, 0, 0], ["Ni", "2b", 0, 0.3002, 0.5], ["Ni", "2b", 0, 0.7139, 0.5], ["F", "4c", 0.163, 0.1861, 0.4313], ["F", "4c", 0.1646, 0.4143, 0.4448], ["F", "4c", 0.168, 0.8327, 0.9199], ["F", "4c", 0.1829, 0.5941, 0.8977]]}}, "notes_on_the_results": {"notes": ["DFT reaches this structure both by itself and after a learned potential has taken the relaxation's first steps. No distortion of lower symmetry was looked for, except any that an order of spins or orbitals brings, so the crystal may be unstable against one.", "Through its 8 F, Yb shares edges with 4 Ni, and corners with 4 Ni. Through its 6 F, each Ni shares edges with 2 Yb, and corners with 2 Yb and 4 Ni (Ni–F–Ni 126 to 127°).", "Relaxing the crystal in its magnetic order failed or led to another order, so its structure is not its own minimum.", "Occupations of the d shells' natural orbitals, out of 1 for each spin, with U = 2.4 eV on Ni: Ni1, majority 1.00 × 3, 0.99, 0.51 and minority 1.00 × 3, 0.29, 0.17; Ni2, majority 1.00 × 3, 0.99, 0.98 and minority 1.00 × 3, 0.12, 0.08.", "The electrons with a U may settle in several states, and this is the lowest that a search found in this cell."]}, "run_times": {"relaxation_and_ground_state": ["The learned potential PET-OMat, first guess at the structure, which DFT may not use (11 atoms): 13 s on 4 vCPUs (AMD EPYC).", "Our DFT code, r²SCAN+U single point, 13 runs (11 atoms): from 60 s (112 k-points, spin-polarised, light settings) to 5.6 min (75 k-points, spin-polarised) on 4 vCPUs (Intel Xeon), summing to 36 min.", "Our DFT code, r²SCAN+U single point, 21 runs (spin-polarised): from 33 s (22 atoms, 48 k-points, light settings) to 5.5 min (22 atoms, 56 k-points, light settings) on 16 vCPUs, summing to 53 min.", "Our DFT code, r²SCAN+U single point, 2 runs (22 atoms, 180 k-points, spin-polarised): 10 to 15 min each on 32 vCPUs (Intel Xeon).", "Our DFT code, r²SCAN+U search for the lowest filling of the orbitals, 3 runs (11 atoms, spin-polarised, light settings): from 2.9 min to 4.5 min (both of those: 3×3×3 k-mesh) on 4 vCPUs (Intel Xeon), summing to 10 min.", "Our DFT code, r²SCAN+U search for the lowest filling of the orbitals (22 atoms, 12 k-points, spin-polarised, light settings): 2.6 min on 16 vCPUs (Intel Xeon).", "Our DFT code, r²SCAN+U relaxation, 4 runs (11 atoms, spin-polarised): from 86 s (75 k-points, 5 steps) to 14 min (320 k-points, 15 steps) on 16 vCPUs, summing to 26 min.", "Our DFT code, r²SCAN+U relaxation (22 atoms, 72 k-points, spin-polarised, 6 steps): 16 min on 32 vCPUs (Intel Xeon).", "Our DFT code, r²SCAN+U relaxation, with its SCF unconverged (22 atoms, 72 k-points, spin-polarised): 5.7 min on 16 vCPUs (Intel Xeon).", "Our DFT code, r²SCAN+U single point, with its SCF unconverged (22 atoms, 180 k-points, spin-polarised): 17 min on 16 vCPUs (Intel Xeon).", "Our DFT code, r²SCAN+U single point with band energies, 3 runs (22 atoms, spin-polarised): from 3.1 min (48 k-points, bands at 15 k-points) to 12 min (180 k-points, bands at 276 k-points) on 16 vCPUs (Intel Xeon), summing to 22 min.", "Our DFT code, r²SCAN+U+SOC single point with band energies, 2 runs (22 atoms, 48 k-points): 37 min (bands at 15 k-points) and 47 min (with a search for the band edges over many further k-points) on 16 vCPUs (Intel Xeon).", "Together these used 81 vCPU-hours."]}}